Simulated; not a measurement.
{"formula": "Ta2Ru", "space_group": "I4/mmm", "property": "surface energy and work function", "of": {"face": "(1 0 1)", "termination": "Ta, with Ru at 1.02 Å beneath it as cut"}, "method": {"name": "r²SCAN on a slab", "program": "dft", "known_error": "In our r²SCAN tests, work functions were 0.2 eV too low on average and up to 0.7 (37 faces of 16 crystals), and five elements' mean surface energies within 21% of measurement; compounds' are untested."}, "notes": ["The surface stress is rough: in our test on one face of a metal, it went from 0.8 to 1.9 N/m with the mesh and the thickness.", "The cut breaks 30.6 Ta–Ta (2.82 to 3.18 Å), 24.5 Ta–Ru (2.75 Å) and 6.1 Ru–Ru (3.18 Å) bonds per nm², for the two new faces together.", "The slab is bare and stoichiometric. A learned potential (PET-OMat) chose its cut and starting positions, from which r²SCAN relaxed it. A reconstruction may have been missed, and no other thickness was tried.", "The values leave out spin–orbit coupling."], "caution": "Some of these results are doubtful; see the notes after them.", "structure": {"cell": {"a": 3.184, "c": 9.752}, "sites": [["Ta", "4e", 0, 0, 0.3375], ["Ru", "2a", 0, 0, 0]], "relaxed_in": "r²SCAN", "starting_structure": "a calculated one from the Alexandria database", "slab": {"atoms": 12, "thickness_A": 12.1, "surface_cell": {"a": 3.18, "b": 5.37, "gamma": 107.2}}}, "values": {"surface_energy_J_per_m2": 2.92, "work_function_eV": 3.43, "tensile_surface_stress_averaged_over_directions_N_per_m": 2.8, "outer_atoms_move_out_from_slab_middle_A": {"Ta": -0.14}}, "ground_state": {"method": "r²SCAN", "program": "dft", "energy_above_hull_meV_per_atom": 15, "magnetic_order": "ferromagnetic"}, "notes_on_the_results": {"notes": ["The slab loses the crystal's weak moments, of up to 0.23 μB, so its energy is counted from the crystal without them. A run can lose moments even where they would lower its energy, so a slab with moments may be lower.", "Another cut of this face gives 3.0 J/m².", "The remaining notes are on the crystal's structure and ground state.", "DFT often gives a metal weak moments that the real one lacks, so this one's may not be real."]}, "run_times": {"this_property": ["The learned potential PET-OMat, first guess at the structure, which DFT may not use (3 atoms): 9 s on 4 vCPUs (AMD EPYC).", "The learned potential PET-OMat, screening and relaxations of candidate slabs, 3 runs (at most 96 atoms): from 18 s (1 face) to 65 s (12 faces) on 16 vCPUs, summing to 1.8 min.", "r²SCAN relaxation in a fixed cell, 4 runs (spin-polarised, cell with vacuum): from 1.7 min to 2.9 min (both of those: 15 atoms, 72 k-points, 6 steps) on 4 vCPUs, summing to 9.4 min.", "r²SCAN single point, 6 runs: from 23 s (6 atoms, 2,016 k-points) to 85 s (15 atoms, 136 k-points, cell with vacuum) on 4 vCPUs (Intel Xeon), summing to 5.7 min.", "r²SCAN relaxation in a fixed cell, 4 runs (spin-polarised, cell with vacuum): from 31 s (12 atoms, 84 k-points, 5 steps) to 3.9 min (24 atoms, 42 k-points, 6 steps) on 16 vCPUs, summing to 6.8 min.", "r²SCAN single point, 4 runs: from 16 s (6 atoms, 2,178 k-points) to 52 s (24 atoms, 99 k-points, cell with vacuum) on 16 vCPUs, summing to 2.3 min.", "r²SCAN single point, 2 runs (3 atoms, 6,358 k-points): 65 s (spin-polarised) and 77 s on 4 vCPUs (Intel Xeon).", "Together these used 4.1 vCPU-hours.", "These runs were for 4 cuts of its faces together."]}}